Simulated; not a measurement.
{"material": "amorphous SiO₂/largely crystalline HfO₂ with an oxide layer of 75% Dy and 25% Tl", "family": "dipole layers between amorphous silica and largely crystalline hafnia", "design": {"dopant": "Tl", "codopant": "Dy", "share": 75}, "added_cations_1e14_per_cm2": {"Dy": 5.44, "Tl": 1.81}, "method": "Learned potentials made this structure. NEP89 quenched the two films, and PET-MAD relaxed them, and then, with every mass set to 25 u, melted the middle of the stack at 5000 K, held it at 3200 K for 4.5 ps, cooled it to 1400 K in 9 ps and then to 100 K, and relaxed it. r²SCAN in our DFT code at 500 eV (PAW, Γ point, dipole correction) then relaxed it for up to 12 steps, towards 0.12 eV/Å. Atoms tagged 0 stayed where the potentials put them, and those tagged 2 moved as one body. The undoped stacks' and crystalline oxides' values were calculated beforehand in our DFT code, with the same PAW files. A threshold shift is the vacuum step of a blank, which is the same stack with a layer of HfO₂, less this stack's. The learned potential is poor for open 4f shells, so it melted Y in place of Dy, and only the DFT relaxation tells the two apart. There Dy is trivalent, with its 4f electrons held in the core, so their levels are left out of the gap.", "check_against_measurements": "This method missed its check: for six elements, differences between mean shifts were 0.32 V off, where 0.25 was allowed and predicting no change gives 0.44. That supports a large change's direction, and not its size. The other quantities are unchecked. Measured with Dy alone, in other stacks: about −0.25 V from a 1 nm cap, of which an unknown share reached the interface (Van Elshocht et al., Journal of Vacuum Science and Technology B 27, 209, 2009). No measured shift was compared for Tl.", "limits": "There is no silicon channel, gate metal or fixed charge, and the layer was put at the interface by hand. The potentials have no explicit long-range electrostatics. PET-MAD's energies favour large dipoles more than r²SCAN's do, so it probably exaggerates differences between layers. The slab's free faces can set its gap. The melt's height is fixed by an assumed volume for each oxide, which the added thickness mostly repeats.", "note": "This is one small glass. Its step scatters from glass to glass by 0.6 to 1.2 V, depending on the layer, so only the mean of many is a prediction. A state's shares are as our DFT code divides it among the atoms, and another division would give other shares.", "caution": "Some of these results are doubtful; see the notes after them.", "zero_of_the_shifts": "The blank only adds HfO₂ to HfO₂, which should shift nothing, yet its vacuum step lies 0.26 ± 0.05 V from that of the stack with no layer, for an unknown cause. So the zero of these shifts is unsure by about that much, and those from the blank were mostly more negative than the measured ones.", "threshold_shift_of_all_cells_V": {"mean": -0.504, "standard_error": 0.078, "cells": 124, "mean_from_the_stack_with_no_layer": -0.222}, "r2SCAN": {"vacuum_step_hafnia_less_silica_eV": 0.607, "slab_gap_eV": 3.152, "highest_filled_state_shares": {"O": 0.69, "Si": 0.0, "Hf": 0.01, "Dy": 0.04, "Tl": 0.26}, "lowest_empty_state_shares": {"O": 0.59, "Si": 0.32, "Hf": 0.01, "Dy": 0.03, "Tl": 0.05}, "threshold_shift_V": -2.468, "largest_force_left_eV_per_angstrom": 1.034, "dopants": {"Dy": {"effective_coordination_number": 5.19, "oxygen_bond_angstrom": 2.276, "share_of_its_oxygens_on_Si": 0.1, "share_of_its_oxygens_on_Hf": 0.7}, "Tl": {"effective_coordination_number": 2.47, "oxygen_bond_angstrom": 2.48, "share_of_its_oxygens_on_Si": 0.0, "share_of_its_oxygens_on_Hf": 0.6}}, "Si_O_Si_bridges": 47, "oxygens_on_one_Si": 2, "O_O_bonds": 0}, "structure_from_the_learned_potentials": {"cell_angstrom": [10.5, 10.5, 29.0], "elements": "O O O O Si O Si O O O O O Si O O Si Si Si O Si Si O O O Si O Si O O Si O O O Si O O O O O Si Si O O Si O O O O O Si Si O O O O O O Si Si O Si O O O Si Si O O Si O O Si O Hf Hf O O O O O O O O O O O O Hf O O Hf Hf O O O Hf Hf O O Hf O Hf Hf O Hf Hf Hf Hf O O Hf O Hf O O O O O O O O O O Hf O O O O Hf Hf Hf Hf O O O O Hf O Hf O O Hf O O Dy Dy Tl Dy O Dy Dy O O O O O Tl O Dy O O O", "tags": "010011110010000101000110111100010010000011101100100010111111000110101101212112222211122112221222111211121121112222121111211121222112122222212111111111111111111111", "positions_angstrom": [[7.958, 3.794, 7.524], [5.862, 8.325, 9.898], [5.118, 6.359, 5.224], [9.864, 5.05, 5.973], [2.977, 9.6, 9.5], [0.925, 2.834, 9.759], [3.362, 3.809, 10.901], [5.808, 0.226, 11.972], [9.252, 0.925, 7.675], [0.346, 1.408, 5.542], [4.855, 3.967, 11.491], [6.62, 9.999, 7.538], [1.799, 3.466, 8.486], [5.679, 4.941, 7.312], [5.818, 0.955, 5.364], [10.489, 7.66, 11.975], [1.825, 1.175, 6.22], [4.957, 8.0, 11.225], [1.164, 7.209, 6.43], [4.845, 2.131, 5.915], [5.746, 4.946, 5.68], [6.496, 3.819, 9.568], [7.087, 2.51, 11.714], [1.703, 10.051, 6.225], [1.518, 1.661, 10.717], [4.052, 6.781, 11.816], [7.636, 6.69, 11.636], [7.142, 5.13, 11.905], [5.318, 7.782, 7.553], [0.31, 5.913, 7.004], [3.46, 8.271, 5.879], [2.895, 2.295, 11.415], [8.858, 8.914, 8.704], [5.643, 9.071, 8.487], [3.575, 8.964, 10.925], [2.117, 8.838, 8.304], [7.311, 4.863, 5.215], [4.976, 3.59, 5.163], [1.847, 2.175, 7.508], [2.095, 8.552, 6.705], [9.304, 7.463, 9.267], [10.49, 9.235, 12.397], [7.506, 0.547, 9.847], [9.296, 1.217, 6.046], [9.032, 7.016, 12.45], [3.212, 3.82, 9.268], [4.357, 10.012, 8.804], [9.771, 6.56, 8.03], [8.057, 6.774, 10.064], [6.4, 3.652, 7.996], [5.002, 7.804, 5.953], [8.697, 2.614, 5.469], [0.017, 7.584, 10.348], [8.28, 0.032, 5.496], [9.985, 0.169, 10.123], [8.503, 0.447, 12.299], [2.382, 4.876, 11.574], [8.824, 0.032, 8.983], [7.156, 0.881, 11.442], [1.333, 7.01, 12.571], [6.719, 10.214, 5.9], [3.318, 1.574, 5.642], [5.481, 2.404, 7.425], [0.617, 1.274, 12.015], [9.983, 0.125, 11.75], [8.514, 4.124, 6.027], [2.098, 0.366, 9.951], [6.064, 8.851, 5.276], [6.437, 3.86, 11.146], [6.38, 7.65, 12.106], [1.253, 4.799, 7.737], [2.728, 6.127, 12.585], [6.3, 2.416, 22.013], [8.888, 9.371, 19.722], [7.765, 2.413, 23.406], [10.162, 7.591, 20.136], [7.666, 4.091, 19.626], [1.047, 5.916, 22.016], [1.047, 9.42, 22.013], [1.05, 2.419, 22.023], [9.023, 9.429, 21.815], [3.811, 7.67, 23.772], [7.636, 0.638, 20.079], [2.428, 0.713, 19.936], [1.275, 7.848, 16.351], [6.617, 4.161, 23.835], [3.774, 9.43, 21.816], [0.94, 0.718, 18.469], [0.486, 0.739, 16.403], [3.809, 4.168, 23.783], [5.187, 7.664, 22.306], [7.77, 5.913, 23.405], [10.178, 4.2, 20.16], [1.372, 7.668, 23.825], [9.025, 2.417, 21.824], [5.181, 0.666, 22.305], [2.042, 9.675, 15.908], [5.044, 9.418, 18.233], [5.694, 6.538, 15.276], [10.431, 0.669, 22.308], [4.958, 0.656, 20.187], [6.268, 7.725, 18.657], [3.578, 9.507, 19.652], [6.622, 7.664, 23.831], [3.582, 5.906, 19.653], [6.311, 0.588, 18.58], [7.77, 9.417, 23.402], [3.647, 2.452, 19.646], [10.164, 0.668, 20.15], [10.402, 9.372, 18.345], [2.519, 5.916, 23.402], [6.297, 9.415, 22.016], [2.518, 2.417, 23.41], [9.057, 4.168, 23.779], [2.402, 4.165, 19.871], [1.365, 0.666, 23.834], [2.482, 9.916, 17.805], [4.894, 4.221, 20.03], [2.232, 5.834, 17.974], [7.529, 9.365, 18.154], [9.056, 0.665, 23.78], [7.656, 7.657, 20.105], [7.733, 1.949, 17.855], [8.755, 5.866, 19.691], [6.614, 0.666, 23.831], [7.467, 3.89, 15.829], [3.807, 0.669, 23.779], [1.369, 4.17, 23.837], [10.434, 7.669, 22.303], [8.735, 2.395, 19.737], [0.876, 7.536, 18.314], [10.433, 4.165, 22.311], [2.296, 2.439, 18.012], [9.024, 5.919, 21.819], [9.061, 7.67, 23.772], [3.777, 5.914, 21.819], [2.518, 9.42, 23.4], [3.774, 2.421, 21.824], [5.182, 4.162, 22.31], [4.83, 6.288, 18.091], [6.298, 5.912, 22.02], [0.974, 4.193, 18.405], [4.915, 7.69, 20.219], [10.157, 5.869, 18.167], [9.408, 2.471, 16.322], [5.686, 4.479, 14.605], [8.612, 6.247, 15.826], [4.028, 1.018, 13.099], [3.132, 5.649, 14.041], [6.173, 4.178, 17.88], [2.78, 2.785, 15.834], [4.468, 2.696, 14.1], [5.039, 2.181, 18.151], [10.203, 2.476, 18.326], [4.344, 4.285, 16.295], [2.432, 7.781, 19.61], [6.001, 8.81, 14.917], [2.68, 0.754, 14.73], [3.559, 6.534, 16.088], [3.634, 8.659, 15.312], [0.726, 3.753, 16.285], [7.457, 6.158, 18.048]]}, "structure_after_r2SCAN": {"cell_angstrom": [10.5, 10.5, 29.0], "elements": "O O O O Si O Si O O O O O Si O O Si Si Si O Si Si O O O Si O Si O O Si O O O Si O O O O O Si Si O O Si O O O O O Si Si O O O O O O Si Si O Si O O O Si Si O O Si O O Si O Hf Hf O O O O O O O O O O O O Hf O O Hf Hf O O O Hf Hf O O Hf O Hf Hf O Hf Hf Hf Hf O O Hf O Hf O O O O O O O O O O Hf O O O O Hf Hf Hf Hf O O O O Hf O Hf O O Hf O O Dy Dy Tl Dy O Dy Dy O O O O O Tl O Dy O O O", "tags": "010011110010000101000110111100010010000011101100100010111111000110101101212112222211122112221222111211121121112222121111211121222112122222212111111111111111111111", "positions_angstrom": [[7.958, 3.794, 7.524], [5.912, 8.342, 9.891], [5.118, 6.359, 5.224], [9.864, 5.05, 5.973], [2.984, 9.588, 9.513], [0.968, 2.822, 9.772], [3.37, 3.864, 10.884], [5.785, 0.051, 11.896], [9.252, 0.925, 7.675], [0.346, 1.408, 5.542], [4.867, 4.088, 11.41], [6.62, 9.999, 7.538], [1.799, 3.466, 8.486], [5.679, 4.941, 7.312], [5.818, 0.955, 5.364], [10.532, 7.696, 11.931], [1.825, 1.175, 6.22], [5.05, 8.087, 11.27], [1.164, 7.209, 6.43], [4.845, 2.131, 5.915], [5.746, 4.946, 5.68], [6.546, 3.766, 9.562], [6.909, 2.405, 11.701], [1.703, 10.051, 6.225], [1.59, 1.678, 10.773], [4.201, 6.848, 11.948], [7.718, 6.635, 11.593], [7.207, 5.071, 11.887], [5.318, 7.782, 7.553], [0.31, 5.913, 7.004], [3.46, 8.271, 5.879], [2.942, 2.367, 11.444], [8.858, 8.914, 8.704], [5.643, 9.071, 8.487], [3.58, 8.852, 10.85], [2.117, 8.838, 8.304], [7.311, 4.863, 5.215], [4.976, 3.59, 5.163], [1.847, 2.175, 7.508], [2.095, 8.552, 6.705], [9.318, 7.47, 9.258], [10.445, 9.262, 12.362], [7.488, 0.542, 9.794], [9.296, 1.217, 6.046], [9.132, 6.927, 12.386], [3.206, 3.861, 9.249], [4.357, 10.012, 8.804], [9.771, 6.56, 8.03], [8.1, 6.714, 10.021], [6.4, 3.652, 7.996], [5.002, 7.804, 5.953], [8.697, 2.614, 5.469], [0.045, 7.622, 10.308], [8.28, 0.032, 5.496], [9.988, 0.172, 10.091], [8.469, 0.448, 12.232], [2.447, 4.975, 11.578], [8.822, 0.028, 8.976], [7.099, 0.79, 11.389], [1.422, 7.138, 12.498], [6.719, 10.214, 5.9], [3.318, 1.574, 5.642], [5.481, 2.404, 7.425], [0.581, 1.314, 11.998], [9.967, 0.159, 11.713], [8.514, 4.124, 6.027], [2.139, 0.367, 10.005], [6.064, 8.851, 5.276], [6.429, 3.827, 11.143], [6.524, 7.637, 12.054], [1.253, 4.799, 7.737], [2.791, 6.236, 12.57], [6.579, 3.306, 21.714], [9.167, 10.256, 19.426], [8.044, 3.303, 23.106], [10.449, 8.466, 19.829], [7.94, 4.989, 19.391], [1.326, 6.806, 21.717], [1.326, 10.31, 21.713], [1.329, 3.309, 21.723], [9.302, 10.319, 21.516], [4.09, 8.56, 23.472], [7.906, 1.524, 19.78], [2.691, 1.609, 19.637], [1.74, 8.72, 16.058], [6.896, 5.051, 23.536], [4.053, 10.32, 21.517], [1.191, 1.627, 18.197], [0.585, 1.548, 16.16], [4.088, 5.058, 23.483], [5.466, 8.554, 22.007], [8.048, 6.803, 23.105], [10.447, 5.096, 19.854], [1.651, 8.558, 23.525], [9.304, 3.307, 21.524], [5.46, 1.556, 22.006], [2.174, 10.685, 15.612], [5.304, 10.313, 17.925], [5.652, 7.354, 14.738], [10.71, 1.559, 22.008], [5.23, 1.528, 19.891], [6.539, 8.632, 18.371], [3.849, 10.412, 19.348], [6.901, 8.554, 23.532], [3.864, 6.794, 19.356], [6.564, 1.476, 18.295], [8.049, 10.308, 23.102], [3.89, 3.348, 19.34], [10.434, 1.553, 19.854], [10.703, 10.237, 18.065], [2.798, 6.806, 23.102], [6.576, 10.305, 21.717], [2.797, 3.307, 23.111], [9.336, 5.058, 23.48], [2.67, 5.042, 19.579], [1.644, 1.556, 23.535], [2.767, 10.888, 17.456], [5.173, 5.14, 19.674], [2.482, 6.686, 17.702], [7.811, 10.262, 17.863], [9.335, 1.555, 23.481], [7.937, 8.556, 19.81], [7.94, 2.911, 17.596], [9.012, 6.766, 19.41], [6.893, 1.556, 23.531], [7.742, 4.8, 15.567], [4.086, 1.559, 23.479], [1.648, 5.06, 23.537], [10.713, 8.559, 22.004], [8.986, 3.282, 19.472], [1.163, 8.414, 18.035], [10.712, 5.055, 22.011], [2.527, 3.342, 17.684], [9.303, 6.809, 21.52], [9.34, 8.56, 23.473], [4.056, 6.804, 21.52], [2.797, 10.311, 23.101], [4.053, 3.311, 21.525], [5.46, 5.052, 22.011], [5.034, 7.307, 17.734], [6.577, 6.802, 21.72], [1.204, 5.066, 18.135], [5.195, 8.564, 19.916], [10.404, 6.773, 17.865], [9.635, 3.311, 16.047], [5.939, 5.183, 14.415], [9.061, 6.974, 15.615], [4.36, 1.314, 13.465], [3.068, 5.836, 14.089], [6.476, 4.986, 17.662], [3.004, 3.829, 15.483], [4.979, 3.18, 14.198], [5.283, 3.049, 17.881], [10.439, 3.343, 18.052], [4.655, 5.205, 16.135], [2.713, 8.691, 19.289], [6.477, 9.461, 14.728], [2.507, 1.908, 14.419], [3.79, 7.339, 15.852], [3.915, 10.062, 14.697], [0.848, 4.665, 16.033], [7.68, 7.031, 17.768]]}, "notes_on_the_results": {"known_limit": "Where our DFT code holds a lanthanide's 4f shell in the core, it uses pslibrary's PAW files with an added f projector. That projector was set by agreement with VASP, so a repeat in VASP isn't wholly independent. "}, "run_times": ["melt and quench of 2 cells with the learned potential PET-MAD, 64 runs (162 atoms): 2,609 to 7,715 s each on 4 vCPUs (AMD EPYC, Intel Xeon).", "r²SCAN relaxation in our DFT code, 124 runs (162 atoms): 99 to 851 s each on 16 vCPUs (AMD EPYC, Intel Xeon).", "HSE06 single point in our DFT code, 4 runs (162 atoms): 441 to 795 s each on 16 vCPUs (AMD EPYC, Intel Xeon)."]}